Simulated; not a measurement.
{"formula": "EuCu5", "space_group": "P6/mmm", "property": "plasma frequency and Fermi velocity", "method": {"name": "r²SCAN", "program": "The DFT code and BoltzTraP2 26.3.1", "known_error": "In our tests on 28 metals, its plasma frequencies missed the measured ones by 13% in the median and were mostly too high, most of all in the magnets Fe and FeSn, at 1.7 and 2.6 times the measured."}, "notes": ["BoltzTraP2 interpolated the bands from 1190 irreducible k-points. The sums over the Fermi surface are at 300 K, without spin–orbit coupling. The plasma frequency is Drude's, unscreened. All electrons are taken to have one mean free path λ, which isn't calculated. Correlations that make electrons heavier are left out.", "These are the figures of the magnetic order that is given, and can change much with that order.", "The remaining notes are on the crystal's structure and ground state.", "r²SCAN puts Eu's filled 4f levels too high, which narrows the gap of a compound of divalent Eu or closes it, and its volume can be 5% too small. It also binds trivalent Eu too weakly, by about 0.6 eV for each Eu atom beyond its usual error, in our test against measurement.", "r²SCAN can choose the wrong magnetic order in a metal."], "values": {"plasma_frequency_eV": 4.89, "rms_fermi_velocity_1e5_m_per_s": 5.28, "resistivity_times_mean_free_path_1e-16_ohm_m2": 12.2, "lowest_plasma_frequency_eV": 3.81, "highest_plasma_frequency_eV": 6.54, "resistivity_times_mean_free_path_along_best_axis_1e-16_ohm_m2": 7.38, "resistivity_times_mean_free_path_along_worst_axis_1e-16_ohm_m2": 18.3, "spin_polarisation_of_current_percent": -19}, "structure": {"cell": {"a": 5.113, "c": 4.014}, "sites": [["Eu", "1a", 0, 0, 0], ["Cu", "2c", "1/3", "2/3", 0], ["Cu", "3g", 0.5, 0, 0.5]], "relaxed_in": "r²SCAN", "starting_structure": "a calculated one from the Materials Project"}, "ground_state": {"method": "r²SCAN", "program": "dft", "energy_above_hull_meV_per_atom": 0, "magnetic_order": "ferromagnetic"}, "notes_on_the_results": {"notes": ["The plasma frequency is 3.81 eV in the ab plane and 6.54 along c, with a root mean square of 4.89.", "The resistivity times λ is 18.3 × 10⁻¹⁶ Ω m² in the ab plane and 7.38 along c, with a harmonic mean of 12.2.", "The mean plasma frequency is 3.12 eV for the majority spin and 3.76 eV for the minority spin, which add in squares. In these sums the two spins have 0.31 and 0.19 states per eV and atom, with root-mean-square velocities of 4.30 and 6.55 × 10⁵ m/s. With one relaxation time, the current's spin polarisation is 19%, in favour of the minority spin."]}, "run_times": {"this_property": ["r²SCAN single point with band energies, 9 runs (6 atoms, 1,600 k-points, spin-polarised): from 13 s (bands at 189 k-points) to 22 s (bands at 320 k-points) on 16 vCPUs (AMD EPYC), summing to 2.6 min.", "BoltzTraP2, band interpolation and Boltzmann transport, 4 runs (6 atoms, 15 bands): from 33 s (84 irreducible k-points) to 53 s (1,190 irreducible k-points) on 4 vCPUs (AMD EPYC), summing to 2.9 min.", "Together these used 53 vCPU-minutes."]}}